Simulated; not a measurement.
{"formula": "Nb3BAs", "space_group": "Cmcm", "property": "Bader charges", "method": {"name": "r²SCAN, with Bader's analysis of the density", "program": "our DFT code", "known_error": "In our tests on over 100 crystals, our DFT code's and VASP's mean charges of an element differed by 0.01 e in the median, and by about 0.3 e at most, in perchlorates, where our DFT code's match a calculation with all the electrons."}, "notes": ["Sites are numbered by element in the order of the structure's list, and are given only where an element's atoms differ by 0.05 e or more.", "A Bader charge is not an oxidation state: in a salt it's usually smaller, and in an alloy it also counts how the atoms share the space.", "Our own script averages the atoms' charges, and gives any maximum of the density on a bond between two like atoms of a non-metal or metalloid to those atoms.", "Electrons between the atoms, as in an electride, count as an atom's unless the density has a maximum there."], "structure": {"cell": {"a": 3.416, "b": 10.529, "c": 8.461}, "sites": [["Nb", "4c", 0, 0.057, 0.25], ["Nb", "8f", 0, 0.3637, 0.0576], ["B", "4a", 0, 0, 0], ["As", "4c", 0, 0.7442, 0.25]], "relaxed_in": "r²SCAN", "starting_structure": "a calculated one from the Open Quantum Materials Database"}, "values": {"mean_charges_e": {"Nb": 1.01, "B": -1.63, "As": -1.41}, "charges_of_unlike_sites_e": {"Nb1": 1.1, "Nb2": 0.97}, "mean_basin_volumes_Å3": {"Nb": 14.7, "B": 12.1, "As": 19.8}}, "ground_state": {"method": "r²SCAN", "program": "our DFT code", "energy_above_hull_meV_per_atom": 103, "magnetic_order": "none"}, "run_times": {"this_property": ["Our DFT code, r²SCAN single point with Bader charges (10 atoms, 576 k-points): 41 s on 4 vCPUs (Intel Xeon)."]}}